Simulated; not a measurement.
{"formula": "Yb2MgS4", "space_group": "Fd-3m", "property": "effective masses", "method": {"name": "r²SCAN without spin–orbit coupling or phonons, as the bare bands' conductivity masses, averaged over each edge's carriers at 300 K", "program": "The DFT code and BoltzTraP2 26.3.1"}, "notes": ["The distance to the next band is the least at one k-point, among the states within 0.1 eV of the edge.", "The masses are averaged over magnetic domains.", "Spin–orbit coupling on its heavy atoms can change the masses markedly.", "The moments are held in their order, which a real crystal may have lost at 300 K. Another order, even of nearly the same energy, can halve or double a heavy mass.", "The remaining notes are on the crystal's structure and ground state.", "r²SCAN binds trivalent Yb too weakly, by about 0.6 eV for each Yb atom beyond its usual error, and divalent YbCl₂ by 0.4, in our tests against measurement. It also puts Yb's filled 4f levels too high, which narrows the gap of a compound of divalent Yb or closes it.", "Beside the open 4f shell of trivalent Ce, Eu or Yb, the gap in r²SCAN usually opens at the 4f levels, and was 4 to 8 times too narrow in our tests on five oxides.", "r²SCAN can choose the wrong magnetic order, or give one to a crystal that really has none."], "caution": "Some of these results are doubtful; see the notes after them.", "structure": {"origin_choice": 2, "cell": {"a": 11.009}, "sites": [["Yb", "16c", 0, 0, 0], ["Mg", "8b", 0.375, 0.375, 0.375], ["S", "32e", 0.2453, 0.2453, 0.2453]], "relaxed_in": "r²SCAN", "starting_structure": "a measured one from the Crystallography Open Database"}, "values": {"electron_mass_mₑ": 8.6, "electron_density_of_states_mass_mₑ": 7.7, "effective_density_of_conduction_states_at_300_K_per_cm3": 5.4e+20, "distance_to_the_next_conduction_band_of_its_spin_eV": 0.0, "hole_mass_mₑ": 2.3, "hole_density_of_states_mass_mₑ": 1.8, "effective_density_of_valence_states_at_300_K_per_cm3": 6.3e+19, "distance_to_the_next_valence_band_of_its_spin_eV": 0.05}, "ground_state": {"method": "r²SCAN", "program": "dft", "energy_above_hull_meV_per_atom": 57, "magnetic_order": "antiferromagnetic", "kind_of_order_is_decided_in_this_method": false}, "notes_on_the_results": {"notes": ["The gap of these bands, 0.11 eV, is well under HSE06's, 2.24, so their edges may be other states than the real ones, or have other shapes.", "The magnetic cell is twice as large as the crystal's primitive cell. That folds the bands, so the next band can be the same one, brought from another wavevector.", "The remaining notes are on the crystal's structure and ground state.", "Learned potentials relaxed some other structures of this formula and put them higher, and DFT didn't calculate them, so one may still be lower.", "The magnetic order is undecided, since the states that were compared may fill their orbitals differently.", "The ground state's band edges weren't searched for again with spin–orbit coupling, so its gap with that may be too wide."], "on_the_method": {"known_error": "We have no test on magnets or on bands as narrow as its electrons', whose masses depend strongly on the functional, and whose real carriers often hop as small polarons."}}, "run_times": {"this_property": ["r²SCAN single point with band energies, 7 runs (28 atoms, 216 k-points, spin-polarised): from 69 s (bands at 18 k-points) to 5.0 min (bands at 160 k-points) on 16 vCPUs (AMD EPYC), summing to 22 min.", "BoltzTraP2, band interpolation and Boltzmann transport (28 atoms, 26 bands, 134 irreducible k-points): 5 s on 4 vCPUs (Intel Xeon).", "Together these used 6.0 vCPU-hours."]}}